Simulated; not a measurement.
{"formula": "YbFe2Si2", "space_group": "I4/mmm", "property": "electric field gradients and quadrupole couplings", "method": {"name": "r²SCAN", "program": "dft", "known_error": "In our tests on 74 crystals, none a known magnet or with a U, 83 quadrupole couplings lay typically 10% from the measured ones, but small ones can be far off, and in four salts with nearly degenerate d orbitals Fe's Mössbauer splittings were mostly 1.6 to 3 times too large."}, "notes": ["The gradients are for atoms at rest. Vzz is the tensor's principal value of largest size.", "Spin–orbit coupling is left out, which can move the gradients at and beside Yb. In our tests it moved some heavy elements' by next to nothing, and Bi's in Bi₂Se₃ by over half.", "The gradients are those of the magnetic state, whose order, uneven filling of the orbitals or slight distortion can give a site a gradient or an asymmetry that the structure's symmetry forbids. Where it makes a site's atoms differ, the largest is given.", "The remaining notes are on the crystal's structure and ground state.", "r²SCAN binds trivalent Yb too weakly, by about 0.6 eV for each Yb atom beyond its usual error, and divalent YbCl₂ by 0.4, in our tests against measurement. It also puts Yb's filled 4f levels too high, which narrows the gap of a compound of divalent Yb or closes it.", "r²SCAN can give a metal moments that are too large, or that the real one lacks, and can choose the wrong order."], "caution": "Some of these results are doubtful; see the notes after them.", "structure": {"cell": {"a": 3.824, "c": 10.453}, "sites": [["Yb", "2a", 0, 0, 0], ["Fe", "4d", 0, 0.5, 0.25], ["Si", "4e", 0, 0, 0.3861]], "relaxed_in": "r²SCAN", "starting_structure": "a calculated one from the Materials Project"}, "values": {"sites": {"Yb": {"Vzz_1e21_V_per_m2": null}, "Fe": {"Vzz_1e21_V_per_m2": -1.59, "asymmetry": 0.0, "Vzz_axis": "along c"}, "Si": {"Vzz_1e21_V_per_m2": 1.36, "asymmetry": 0.0}}}, "ground_state": {"method": "r²SCAN", "program": "dft", "energy_above_hull_meV_per_atom": 0, "magnetic_order": "ferromagnetic"}, "notes_on_the_results": {"notes": ["In 10²¹ V/m², Vzz comes out as −4.55 (asymmetry 0.00) at Yb. That isn't given as a value, since the f shell may be partly filled, and this calculation can't be relied on for which of its orbitals are filled.", "At Si, a coarser mesh of k-points may change the gradient by up to a quarter, or by 0.04 × 10²¹ V/m² where it is small.", "The remaining notes are on the crystal's structure and ground state.", "Spin–orbit coupling takes the ground state's density of states at the Fermi level from 0.87 to 1.45 per eV per atom. So large a change may come from a sharp peak, and is then unreliable."]}, "run_times": {"this_property": ["r²SCAN single point with electric field gradients (5 atoms, 5,400 k-points, spin-polarised): 74 s on 16 vCPUs (AMD EPYC).", "r²SCAN single point with electric field gradients (5 atoms, 2,304 k-points, spin-polarised): 2.2 min on 4 vCPUs (AMD EPYC).", "r²SCAN single point (5 atoms, 1,125 k-points, spin-polarised): 78 s on 4 vCPUs (AMD EPYC).", "Together these used 34 vCPU-minutes."]}}